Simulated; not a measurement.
{"formula": "Lu2Si2O7", "space_group": "C2/m", "property": "spin–orbit splittings at the band edges", "method": {"name": "r²SCAN with spin–orbit coupling", "program": "dft", "known_error": "In our tests on 11 semiconductors with no atom heavier than tellurium, r²SCAN's split-off energies were typically 5% under the measured ones (in Carrier and Wei, arXiv:cond-mat/0403409), while its gaps are usually too narrow, and its spin splittings have had only one test against measurement (Sakano et al., arXiv:1205.3005)."}, "notes": ["The bands, and so the gap, were made self-consistent with spin–orbit coupling, with no atom moved.", "The crystal has an inversion, which with time reversal keeps every level twofold, so no band's spins are split.", "r²SCAN puts lutetium's filled 4f level too high, so it may form the valence top here or mix into it, where a real crystal's doesn't.", "The remaining notes are on the crystal's structure and ground state.", "The gap in r²SCAN is typically 20 to 30% too narrow, by our tests."], "structure": {"cell": {"a": 6.758, "b": 8.83, "c": 4.727, "beta": 102.08}, "sites": [["Lu", "4g", 0, 0.3075, 0], ["Si", "4i", 0.22, 0, 0.4114], ["O", "2c", 0, 0, 0.5], ["O", "4i", 0.3846, 0, 0.7154], ["O", "8j", 0.2362, 0.1516, 0.2197]], "relaxed_in": "r²SCAN", "starting_structure": "a measured one from the Crystallography Open Database"}, "values": {"r²SCAN_gap_without_the_coupling_eV": 5.31, "r²SCAN_gap_with_the_coupling_eV": 5.23, "valence_top_at": "Γ", "conduction_bottom_at": "Γ", "valence_spin_splitting_meV": 0, "valence_spin_splitting_coefficient_α_eV_Å": 0, "conduction_spin_splitting_meV": 0, "conduction_spin_splitting_coefficient_α_eV_Å": 0}, "measured": ["Measured: optical gap 7.15 eV (10 K, exciton peak in synchrotron VUV luminescence excitation)."], "ground_state": {"method": "r²SCAN", "program": "dft", "energy_above_hull_meV_per_atom": 0, "magnetic_order": "none"}, "notes_on_the_results": {"notes": ["Without the coupling, neither edge is a threefold level that lies clear of the other bands, so no split-off energy is given."]}, "run_times": {"this_property": ["r²SCAN+SOC single point with band energies (11 atoms, 75 k-points, with a search for the band edges): 85 s on 16 vCPUs (AMD EPYC)."]}}